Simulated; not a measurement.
{"formula": "SrPd5Ge3", "space_group": "Cmcm", "property": "band gap", "method": {"name": "HSE06, without phonons or spin–orbit coupling", "program": "dft", "known_error": "In our tests HSE06 closed several narrow gaps, of up to 0.3 eV, and an optical one of 0.75 eV. A zero can also be false where the real crystal has a lower symmetry."}, "caution": "The crystal's structure or ground state is in some doubt; see the notes after the results.", "structure": {"cell": {"a": 3.964, "b": 12.974, "c": 12.843}, "sites": [["Sr", "4c", 0, 0.1557, 0.25], ["Pd", "4a", 0, 0, 0], ["Pd", "8f", 0, 0.2003, 0.5704], ["Pd", "8f", 0, 0.4477, 0.1441], ["Ge", "4c", 0, 0.8871, 0.25], ["Ge", "8f", 0, 0.3821, 0.5399]], "relaxed_in": "r²SCAN", "starting_structure": "a calculated one from the Alexandria database"}, "values": {"band_gap_eV": 0.0}, "ground_state": {"method": "r²SCAN", "program": "dft", "energy_above_hull_meV_per_atom": 27, "band_gap_eV": 0.0, "magnetic_order": "none"}, "notes_on_the_results": {"notes": ["The remaining notes are on the crystal's structure and ground state.", "The crystal lies 27 meV per atom above another structure of this formula, one built by analogy with a form of CePd₅Ge₃, in space group Pnma."]}, "run_times": {"this_property": ["HSE06 single point with band energies (18 atoms, 81 k-points, bands at 14 k-points): 2.2 min on 16 vCPUs (Intel Xeon)."]}}